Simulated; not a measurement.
{"formula": "In2O3", "crystal": "In2O3", "space_group": "Ia-3", "property": "how much a point defect lowers the lattice thermal conductivity", "of": {"defect": "a vacancy on O's site", "site": "48e (0.0954, 0.1402, 0.6321)", "charge": 2, "unpaired_electrons": 0, "masses_amu": {"O": 16.0}, "1e20_per_cm3_as_percent_of_the_atoms": 0.13}, "series": ["Defects on O's site in In2O3, at a charge of +2, as scatterers of heat", "A vacancy on O's site in In2O3, at each charge, as a scatterer of heat", "A vacancy on O's site in different crystals, at a charge of +2, as a scatterer of heat"], "method": {"programs": "VASP 6.6.1 for the forces, phono3py 4.13 for three-phonon scattering and the Boltzmann equation, FourPhonon 1.3 for four-phonon scattering, and our own scripts for the sum over the three lowest branches, isotope scattering (by Tamura's formula), relaxations, force constants and T-matrix", "steps": ["The defect was relaxed in r²SCAN from only 3 starting structures, which ended within 0.01 eV of each other, and the lowest was kept, so a lower structure may have been missed. Its charge and spin were chosen to give a closed shell, and we haven't checked that this charge is the stable one at any Fermi level.", "It was relaxed in r²SCAN in supercells of 80 and 160 sites, and from r²SCAN's structure in HSE06 and in PBEsol in 80, each at that method's own lattice constants, in a uniform background charge. Its distances and stretching constants are given for the large supercell in r²SCAN, and for the small one in the other two.", "In each of those, force constants were calculated for the first neighbours of the vacant site, and for any far-moved or spin-bearing atoms and their neighbours, by moves of ±0.02 Å, with symmetry used for equivalent atoms. In r²SCAN's small supercell that was done for the nearest 15 atoms, out to about the second neighbours, and every method takes the outer ones' part from there. HSE06 and PBEsol take the change from the small supercell to the large one from r²SCAN. Further out, to about 9 Å, the change in the force constants comes from the defect's strain and the pure crystal's third-order constants.", "Each phonon's rate of scattering is the T-matrix's, which holds to all orders for one defect in an endless crystal (after Mingo and others, 2010). It's averaged over the defect's orientations, multiplied by the concentration, and added to the phonon's other rates. A rate that is given for a frequency is a weighted mean over the phonons within about 12% of it, each scaled to it as the fourth power (or within about 20% and as the square, for the pure crystal's). So near a sharp resonance it can be far from the rate at that very frequency. Mass and bonds interfere, so their separate parts don't add up to the whole. A resonance here is a frequency at which one scattering channel's phase shift rises through an odd multiple of π/2, where that channel scatters as strongly as it can. It may be sharp or very broad, and is counted only if the shift goes on by at least 0.1π before it falls back. The shifts are found with the crystal's spectrum smoothed over about 0.2% of its highest frequency, so a resonance that needs a sharper feature of that spectrum, such as a flat band's edge, isn't counted. In 200 tests on coarser grids of frequencies and wavevectors, 96% gave the same result within 3%. In the others the lowest resonance moved by up to 60%, or was found on only one grid.", "The pure crystal was relaxed in each method, at 0 K and with no thermal expansion. HSE06's was relaxed in r²SCAN with the hybrid's change in the forces and stress added, as found in a supercell of 80 atoms.", "Its harmonic force constants come from moving each atom by ±0.02 Å, in r²SCAN in a supercell of 160 atoms. HSE06's and PBEsol's are those, plus the method's own difference from r²SCAN in 80 atoms. Each supercell has one k-point, away from Γ, and a cutoff of 420 eV. The dipoles' long-range part has VASP's Born charges in PBEsol, and the electronic permittivity in r²SCAN from our DFT code. It's multiplied by 1.06 in HSE06 and 0.88 in PBEsol, as fitted to their distant force constants.", "Its third- and fourth-order constants were fitted to the forces in small, randomly shaken supercells, in r²SCAN and in PBEsol. HSE06 has no fit of its own. It takes r²SCAN's, with the third order multiplied by 1.03, the ratio of the two methods' cubic forces in one shaken supercell.", "The conductivity is the lattice's alone, with three-phonon, four-phonon and natural isotope scattering, and is a mean over directions unless one is named. Relaxation times were summed over a mesh of 343 wavevectors, except in the three lowest branches, which our own script summed over 6,000 distinct ones that crowd towards Γ. There the three- and four-phonon rates are interpolated, with the three-phonon ones near Γ calculated on meshes two and four times as fine. For longer waves than were calculated, both are taken to fall as the square of the frequency. What the full solution of the Boltzmann equation adds to the relaxation times' result was taken from a mesh of 125 wavevectors, and the tunnelling between branches was added."], "known_error": "This method missed our pass mark against measurements at 300 K. For 11 impurities that give few free carriers, r²SCAN's added thermal resistivity is typically off by a factor of 1.6, either way, where the mark was 1.5. The worst three are off by 2.5 to 3, and the conductivity itself typically by 22%. Of 21 pairs of their samples that differ clearly, 15 are in the right order. A twelfth impurity gave no result. No oxide is in that check. It's much worse for dopants that give free carriers. For five in Si, 3C-SiC and GaN, the measured added resistivity is typically four times r²SCAN's, and can be far more, probably because the carriers' own scattering is left out. So these values aren't those of a crystal with that many free carriers. The change in the force constants is cut off beyond the nearest atoms, in every method alike. Against r²SCAN's own forces for a frozen sound wave, on ten dopants, that put the bonds' part of the scattering off by about 10% in the middle of the acoustic band, and by a typical factor of 1.5 (2.7 at worst) at the lowest frequencies tested, either way. Against published calculations of 12 defects, r²SCAN's added resistivity is within 40% for nine. For three shallow dopants it's about two to four times smaller than theirs, which we haven't explained."}, "results": {"r²SCAN": {"mean_conductivity_at_300_K_without_free_carriers_W_per_m_K": {"pure": 12.9, "1e17 per cm³": 12.9, "1e18 per cm³": 12.9, "1e19 per cm³": 12.6, "1e20 per cm³": 11.1, "1e21 per cm³": 6.76}, "defects_per_cm3_that_lower_it_by": {"a tenth": 6.6e+19, "half": "over 1e21"}, "with_1e20_defects_per_cm3": {"fall_at_300_K_percent": 14, "added_thermal_resistivity_at_300_K_m_K_per_kW": 12, "other_conductivities_W_per_m_K": {"at 200 K": {"pure": 22.4, "with_defects": 17.5}, "at 400 K": {"pure": 9.29, "with_defects": 8.37}, "at 600 K": {"pure": 6.12, "with_defects": 5.74}, "with boundaries that limit free paths to 20 nm, at 300 K": {"pure": 3.85, "with_defects": 3.44}, "with boundaries that limit free paths to 100 nm, at 300 K": {"pure": 6.41, "with_defects": 5.5}, "with boundaries that limit free paths to 1000 nm, at 300 K": {"pure": 10.1, "with_defects": 8.6}}, "below_which_half_of_the_heat_is_carried_by_relaxation_times_at_300_K": {"frequency_THz": {"pure": 1.6}, "free_path_nm": {"pure": 140}}, "mean_scattering_rates_of_phonons_at_300_K_per_ns": {"0.5 THz": {"by_the_defects": 0.042, "in_the_pure_crystal": 4.0}, "1 THz": {"by_the_defects": 0.68, "in_the_pure_crystal": 14}, "1.5 THz": {"by_the_defects": 3.6, "in_the_pure_crystal": 30}, "2 THz": {"by_the_defects": 13, "in_the_pure_crystal": 52}, "3 THz": {"by_the_defects": 68, "in_the_pure_crystal": 110}, "4 THz": {"by_the_defects": 63, "in_the_pure_crystal": 190}}}, "lowest_resonance": {"frequency_THz": 3.8}, "the_neighbours_of_the_empty_site": [{"to": "1 In", "distance_Å": 2.32}, {"to": "2 In", "distance_Å": 2.39}, {"to": "1 In", "distance_Å": 2.48}, {"to": "1 O", "distance_Å": 2.56}, {"to": "1 O", "distance_Å": 2.63}, {"to": "1 O", "distance_Å": 2.66}], "O's_neighbours_in_the_pure_crystal": [{"to": "1 In", "distance_Å": 2.14, "stretching_constant_eV_per_Å2": 6.1}, {"to": "1 In", "distance_Å": 2.19, "stretching_constant_eV_per_Å2": 4.3}, {"to": "1 In", "distance_Å": 2.21, "stretching_constant_eV_per_Å2": 3.6}, {"to": "1 In", "distance_Å": 2.23, "stretching_constant_eV_per_Å2": 3.3}]}, "HSE06": {"mean_conductivity_at_300_K_without_free_carriers_W_per_m_K": {"pure": 12.3, "1e17 per cm³": 12.3, "1e18 per cm³": 12.3, "1e19 per cm³": 12.1, "1e20 per cm³": 10.7, "1e21 per cm³": 6.61}, "defects_per_cm3_that_lower_it_by": {"a tenth": 7.3e+19, "half": "over 1e21"}, "with_1e20_defects_per_cm3": {"fall_at_300_K_percent": 13, "added_thermal_resistivity_at_300_K_m_K_per_kW": 12, "other_conductivities_W_per_m_K": {"at 200 K": {"pure": 21.1, "with_defects": 16.8}, "at 400 K": {"pure": 8.93, "with_defects": 8.1}, "at 600 K": {"pure": 5.99, "with_defects": 5.64}, "with boundaries that limit free paths to 20 nm, at 300 K": {"pure": 3.85, "with_defects": 3.45}, "with boundaries that limit free paths to 100 nm, at 300 K": {"pure": 6.29, "with_defects": 5.44}, "with boundaries that limit free paths to 1000 nm, at 300 K": {"pure": 9.77, "with_defects": 8.38}}, "below_which_half_of_the_heat_is_carried_by_relaxation_times_at_300_K": {"frequency_THz": {"pure": 1.6}, "free_path_nm": {"pure": 130}}, "mean_scattering_rates_of_phonons_at_300_K_per_ns": {"0.5 THz": {"by_the_defects": 0.041, "in_the_pure_crystal": 4.2}, "1 THz": {"by_the_defects": 0.67, "in_the_pure_crystal": 14}, "1.5 THz": {"by_the_defects": 3.5, "in_the_pure_crystal": 32}, "2 THz": {"by_the_defects": 12, "in_the_pure_crystal": 55}, "3 THz": {"by_the_defects": 72, "in_the_pure_crystal": 120}, "4 THz": {"by_the_defects": 67, "in_the_pure_crystal": 210}}}, "lowest_resonance": {"frequency_THz": 3.2}, "the_neighbours_of_the_empty_site": [{"to": "1 In", "distance_Å": 2.32}, {"to": "1 In", "distance_Å": 2.37}, {"to": "1 In", "distance_Å": 2.39}, {"to": "1 In", "distance_Å": 2.49}, {"to": "1 O", "distance_Å": 2.53}, {"to": "1 O", "distance_Å": 2.61}, {"to": "1 O", "distance_Å": 2.65}, {"to": "1 O", "distance_Å": 2.7}], "O's_neighbours_in_the_pure_crystal": [{"to": "1 In", "distance_Å": 2.13, "stretching_constant_eV_per_Å2": 5.9}, {"to": "1 In", "distance_Å": 2.18, "stretching_constant_eV_per_Å2": 4.2}, {"to": "1 In", "distance_Å": 2.21, "stretching_constant_eV_per_Å2": 3.4}, {"to": "1 In", "distance_Å": 2.22, "stretching_constant_eV_per_Å2": 3.3}]}, "PBEsol": {"mean_conductivity_at_300_K_without_free_carriers_W_per_m_K": {"pure": 12.2, "1e17 per cm³": 12.2, "1e18 per cm³": 12.2, "1e19 per cm³": 12.0, "1e20 per cm³": 10.6, "1e21 per cm³": 6.54}, "defects_per_cm3_that_lower_it_by": {"a tenth": 7e+19, "half": "over 1e21"}, "with_1e20_defects_per_cm3": {"fall_at_300_K_percent": 13, "added_thermal_resistivity_at_300_K_m_K_per_kW": 12, "other_conductivities_W_per_m_K": {"at 200 K": {"pure": 21.1, "with_defects": 16.7}, "at 400 K": {"pure": 8.81, "with_defects": 7.97}, "at 600 K": {"pure": 5.85, "with_defects": 5.5}, "with boundaries that limit free paths to 20 nm, at 300 K": {"pure": 3.67, "with_defects": 3.29}, "with boundaries that limit free paths to 100 nm, at 300 K": {"pure": 6.1, "with_defects": 5.26}, "with boundaries that limit free paths to 1000 nm, at 300 K": {"pure": 9.62, "with_defects": 8.22}}, "below_which_half_of_the_heat_is_carried_by_relaxation_times_at_300_K": {"frequency_THz": {"pure": 1.5}, "free_path_nm": {"pure": 130}}, "mean_scattering_rates_of_phonons_at_300_K_per_ns": {"0.5 THz": {"by_the_defects": 0.043, "in_the_pure_crystal": 4.2}, "1 THz": {"by_the_defects": 0.71, "in_the_pure_crystal": 14}, "1.5 THz": {"by_the_defects": 3.8, "in_the_pure_crystal": 31}, "2 THz": {"by_the_defects": 14, "in_the_pure_crystal": 56}, "3 THz": {"by_the_defects": 67, "in_the_pure_crystal": 120}, "4 THz": {"by_the_defects": 59, "in_the_pure_crystal": 190}}}, "lowest_resonance": {"frequency_THz": 3.1}, "the_neighbours_of_the_empty_site": [{"to": "1 In", "distance_Å": 2.32}, {"to": "2 In", "distance_Å": 2.38}, {"to": "1 In", "distance_Å": 2.48}, {"to": "1 O", "distance_Å": 2.56}, {"to": "1 O", "distance_Å": 2.62}, {"to": "1 O", "distance_Å": 2.66}], "O's_neighbours_in_the_pure_crystal": [{"to": "1 In", "distance_Å": 2.14, "stretching_constant_eV_per_Å2": 5.8}, {"to": "1 In", "distance_Å": 2.19, "stretching_constant_eV_per_Å2": 4.2}, {"to": "1 In", "distance_Å": 2.21, "stretching_constant_eV_per_Å2": 3.5}, {"to": "1 In", "distance_Å": 2.23, "stretching_constant_eV_per_Å2": 3.3}]}}, "agreement": "At 300 K, 1e20 of these defects per cm³ lower the mean conductivity by 14% in r²SCAN, 13% in HSE06 and 13% in PBEsol. So the methods agree closely on the added resistivity, whose largest value is 1.04 times the smallest. The lowest resonance is at 3.8 THz in r²SCAN, 3.2 THz in HSE06 and 3.1 THz in PBEsol.", "structure": {"host": {"cell_in_Å": {"r²SCAN": {"a": 10.176}, "HSE06": {"a": 10.151}, "PBEsol": {"a": 10.17}}, "sites_in_r²SCAN": [["In", "8a", 0.0, 0.0, 0.0], ["In", "24d", 0.2838, 0.0, 0.25], ["O", "48e", 0.0954, 0.1402, 0.6321]], "starting_structure": "a measured one from the Crystallography Open Database"}, "nearby_atoms_in_r²SCAN_in_Å_from_the_empty_site_with_x_along_a_and_y_in_the_plane_of_a_and_b": [["In", -1.04, 1.21, 1.68], ["In", -1.02, -1.57, -1.48], ["In", 1.33, -1.55, 1.24], ["In", 1.76, 0.88, -1.51], ["O", 0.46, -0.06, 2.51], ["O", 2.6, -0.39, 0.03], ["O", 0.4, -0.44, -2.6], ["O", 0.44, -2.66, -0.37], ["O", -1.81, 2.09, -0.02], ["O", -2.3, -0.45, 2.3], ["O", -2.29, -2.36, 0.06], ["O", -2.37, -0.13, -2.31], ["O", 0.47, 2.31, -2.32], ["O", 0.37, 2.72, 2.34], ["O", 2.71, 2.35, -0.37]]}, "notes": {"on all the methods": ["These values are for this defect alone, spread at random, with no clusters or precipitates. The higher concentrations may be far more than the crystal can dissolve.", "A charged defect comes with free carriers or with other defects that balance its charge, and their own scattering is left out, as is any heat that carriers conduct. For a shallow dopant, the free carriers can scatter more than the dopant does.", "The charge's pull on the ions is included only within the supercell. In 16 tests in r²SCAN, carrying it on to 11 Å by Coulomb's law typically raised the added resistivity by about 10% (from −4 to +21%), so it's probably a little low here, unless other charges screen that pull. The rates at the lowest frequencies typically rose by half, and at most nearly threefold, while some others fell. In 56 more tests it moved the lowest resonance by over 10% in about a tenth, and at most by a factor of two.", "Spin–orbit coupling is left out.", "In r²SCAN, the added resistivity at 1e20 per cm³ changes by 3.1% without the finest mesh of wavevectors, by relaxation times, and by 38% if the second neighbours' own force constants come from the strain alone. So the change in the bonds reaches far, and some of it probably lies beyond the atoms that were moved.", "The pure crystal's own force constants and scattering rates were calculated once beforehand, in 3,267 core-hours, which the runs below leave out.", "VASP prints its BRMIX warning once in a charged cell's first, rough run, since that starts from neutral atoms' density. That one is harmless."]}, "run_times": ["r²SCAN relaxation in VASP, 4 runs (79 atoms): 120 to 1,516 s each on 16 vCPUs (AMD EPYC, Intel Xeon).", "r²SCAN force constants in VASP, 5 runs (79 atoms): 1,625 to 2,527 s each on 16 vCPUs (AMD EPYC, Intel Xeon).", "the change in the force constants, and the supercell's stability, 4 runs: 2 s each on 4 vCPUs (AMD EPYC, Intel Xeon).", "r²SCAN relaxation in VASP, 2 runs (159 atoms): 693 to 1,614 s each on 32 vCPUs (AMD EPYC).", "r²SCAN force constants in VASP, 4 runs (159 atoms): 2,691 to 4,846 s each on 32 vCPUs (AMD EPYC).", "the T-matrix, and the Boltzmann equation in phono3py, 3 runs: 236 to 567 s each on 16 vCPUs (AMD EPYC, Intel Xeon).", "the scattering's phase shifts, for any resonances, 3 runs: 85 to 89 s each on 16 vCPUs (AMD EPYC, Intel Xeon).", "HSE06 relaxation in VASP (79 atoms): 1,148 s on 32 vCPUs (Intel Xeon).", "HSE06 force constants in VASP, 4 runs (79 atoms): 1,520 to 1,918 s each on 32 vCPUs (AMD EPYC).", "PBEsol relaxation in VASP (79 atoms): 290 s on 16 vCPUs (AMD EPYC).", "PBEsol force constants in VASP (79 atoms): 1,487 s on 16 vCPUs (Intel Xeon)."]}